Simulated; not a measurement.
{"formula": "ZnSiO3", "space_group": "R-3", "property": "refractive index and optical absorption", "method": {"name": "r²SCAN by independent particles, moved to HSE06's gap, without excitons, local fields, phonons or spin–orbit coupling", "program": "dft", "known_error": "In our tests on 54 crystals with direct gaps over 1.2 eV, it missed the refractive index measured below the gap by 3% on average, while Abbe numbers were about a quarter too high, and absorption near the edge was often only half the measured."}, "notes": ["Coordinates of k are in the reciprocal axes of the conventional cell.", "The remaining notes are on the crystal's structure and ground state.", "The gap in r²SCAN is typically 20 to 30% too narrow, by our tests."], "values": {"refractive_index_at_long_wavelengths": 1.82, "electronic_permittivity": 3.29, "refractive_index_at_589_nm": 1.83, "refractive_index_at_589_nm_by_polarisation": {"across c": 1.82, "along c": 1.85}, "birefringence_at_long_wavelengths": 0.02, "birefringence_at_589_nm": 0.022, "abbe_number": 71, "onset_of_direct_absorption_at_1_per_μm_eV": 6.18, "onset_above_band_gap_eV": 0.22, "onset_of_direct_absorption_at_10_per_μm_eV": 7.09, "direct_absorption_at_589_nm_per_μm": 0, "efficiency_of_an_ideal_solar_cell_0.5_μm_thick_by_direct_absorption_percent": 0.0}, "measured": ["Measured on ZnSiO3 (amorphous): refractive index 1.65 (at 589 nm)."], "structure": {"cell": {"a": 4.748, "c": 13.776}, "sites": [["Zn", "6c", 0, 0, 0.132], ["Si", "6c", 0, 0, 0.3397], ["O", "18f", 0.0091, 0.3815, 0.9281]], "relaxed_in": "r²SCAN", "starting_structure": "a calculated one from the Open Quantum Materials Database"}, "ground_state": {"method": "r²SCAN", "program": "dft", "energy_above_hull_meV_per_atom": 115, "magnetic_order": "none"}, "notes_on_the_results": {"notes": ["Every transition is moved up by 1.25 eV, which makes the least direct gap 6.18 eV, as in HSE06. The band gap in HSE06 is 5.96 eV, and without phonons nothing is absorbed between the two.", "The transition across r²SCAN's least direct gap, at a point near k = (0.04, 0.01, 0.05), is allowed: its Kane energy 2|p|²/m is 1.5 eV, as a mean over polarisations (0.51 across c and 3.4 along c). Another strong transition lies only 0.14 eV higher, and isn't counted.", "The polarisations' onsets lie close together: their spread, from where one reaches 1 per μm to where all do, is 0.04 eV.", "Up to 13 eV, the mean ε₂, smoothed, has peaks of 2.4 at 9.6 eV and 4.0 at 12.3 eV.", "The onsets share the error of HSE06's gap. In our tests on crystals other than halides to which it gave 4 to 6 eV, HSE06 missed 14 measured band gaps by 0.4 eV on average, nearly always too narrow, and 28 edges of absorption by as much, either way.", "The remaining notes are on the crystal's structure and ground state.", "Another structure of this formula, a measured one (COD 2106565) in space group C2/c, lies 88 meV per atom below the crystal."]}, "run_times": {"this_property": ["HSE06 single point with band energies (10 atoms, 4×4×4 k-mesh, bands at 2 k-points): 8 s on 16 vCPUs (AMD EPYC).", "r²SCAN single point with independent-particle optics, 2 runs (10 atoms, 200 k-points): 8 s (1 k-point for the optics, 17 empty bands) and 4.7 min (24 empty bands) on 4 vCPUs (Intel Xeon).", "Together these used 21 vCPU-minutes."]}}